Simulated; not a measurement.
{"formula": "Mg2CdZn2Te5", "space_group": "I-4m2", "property": "effective masses", "method": {"name": "r²SCAN+rVV10 without spin–orbit coupling or phonons, as the bare bands' conductivity masses, averaged over each edge's carriers at 300 K", "program": "The DFT code and BoltzTraP2 26.3.1", "known_error": "In our tests against HSE06 with spin–orbit coupling, r²SCAN's mean masses were 8% off for the electrons of 12 semiconductors and 13% off for the holes of nine, which were mostly too light."}, "notes": ["A carrier's mass is the harmonic mean over directions.", "The distance to the next band is the least at one k-point, among the states within 0.1 eV of the edge.", "Spin–orbit coupling on its heavy atoms can change the masses markedly.", "Spin–orbit coupling splits a degenerate valence top, and can make the holes' density-of-states mass lighter.", "The remaining notes are on the crystal's structure and ground state.", "The gap in r²SCAN+rVV10 is typically 20 to 30% too narrow, by our tests.", "With spin–orbit coupling a gap in r²SCAN+rVV10 is usually too narrow, so it needn't be nearer the real one than the gap without."], "values": {"electron_mass_mₑ": 0.16, "electron_masses_by_direction_mₑ": {"in the ab plane": 0.15, "along c": 0.18}, "electron_density_of_states_mass_mₑ": 0.16, "effective_density_of_conduction_states_at_300_K_per_cm3": 1.5e+18, "conduction_bottom_at": "Γ", "distance_to_the_next_conduction_band_eV": 0.78, "hole_mass_mₑ": 0.75, "hole_masses_by_direction_mₑ": {"in the ab plane": 0.58, "along c": 1.7}, "hole_density_of_states_mass_mₑ": 1.7, "effective_density_of_valence_states_at_300_K_per_cm3": 5.5e+19, "valence_top_at": "Γ", "distance_to_the_next_valence_band_eV": 0.0}, "structure": {"cell": {"a": 4.445, "c": 31.855}, "sites": [["Mg", "4e", 0, 0, 0.1979], ["Cd", "2a", 0, 0, 0], ["Zn", "4e", 0, 0, 0.4005], ["Te", "2c", 0, 0.5, 0.25], ["Te", "4f", 0, 0.5, 0.0538], ["Te", "4f", 0, 0.5, 0.6457]], "relaxed_in": "r²SCAN+rVV10", "starting_structure": "a calculated one, made by putting other elements into a structure from the Materials Project or the Crystallography Open Database and relaxing it with the learned potential PET-OMat"}, "ground_state": {"method": "r²SCAN+rVV10", "program": "dft", "energy_above_hull_meV_per_atom": 15, "magnetic_order": "none"}, "notes_on_the_results": {"notes": ["Two bands meet at the valence top."]}, "run_times": {"this_property": ["r²SCAN+rVV10 single point with band energies, 2 runs (10 atoms, 25 k-points): 24 s (bands at 30 k-points) and 24 s (bands at 32 k-points) on 4 vCPUs (AMD EPYC).", "r²SCAN+rVV10 single point with band energies, 4 runs (10 atoms, 25 k-points): from 13 s (bands at 89 k-points) to 36 s (bands at 320 k-points) on 16 vCPUs (AMD EPYC), summing to 1.9 min.", "BoltzTraP2, band interpolation and Boltzmann transport (10 atoms, 5 bands, 290 irreducible k-points): 14 s on 4 vCPUs (Intel Xeon).", "Together these used 34 vCPU-minutes."]}}